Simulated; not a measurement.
{"formula": "NaCaRhH6", "space_group": "F-43m", "property": "relaxed structure and formation energy", "method": {"name": "r²SCAN", "program": "dft", "known_error": "On compounds other than oxides and halides in our tests, it missed measured formation enthalpies by 0.06 eV per atom and volumes by 1.6% on average. Its competing phases and elements may have used any of our builds. Put on one zero, their energies agreed within 0.13 meV per atom in nine of ten, but about one magnetic run in fifty ended in another state."}, "notes": ["A learned potential took the relaxation's first steps, and DFT finished it. No distortion of lower symmetry was looked for, except any that an order of spins or orbitals brings, so the crystal may be unstable against one.", "The hull is built from a list of measured and predicted phases of these elements, in the same method. Most of those were relaxed by a learned potential and then loosely by DFT, which in a few left the potential's cell as it was.", "In our tests the cohesive energies of 22 transition metals missed by 0.4 eV per atom on average, and a compound carries its elements' errors in proportion.", "The formation energy leaves out zero-point energy, which matters with so much hydrogen.", "The formation energy is relative to bcc Na, fcc Ca, fcc Rh and H₂ molecules.", "Our list of phases has no other structure of this formula, so none was compared.", "The gap in r²SCAN is typically 20 to 30% too narrow, by our tests."], "structure": {"cell": {"a": 7.16}, "sites": [["Na", "4a", 0, 0, 0], ["Ca", "4b", 0.5, 0.5, 0.5], ["Rh", "4c", 0.25, 0.25, 0.25], ["H", "24g", 0.0193, 0.25, 0.25]], "relaxed_in": "r²SCAN", "before_relaxation": {"source": "a calculated one, made by putting other elements into a structure from the Materials Project or the Crystallography Open Database and relaxing it with the learned potential PET-OMat", "space_group": "F-43m", "cell": {"a": 7.207}, "sites": [["Na", "4a", 0, 0, 0], ["Ca", "4b", 0.5, 0.5, 0.5], ["Rh", "4c", 0.25, 0.25, 0.25], ["H", "24g", 0.0193, 0.25, 0.25]]}}, "values": {"formation_energy_eV_per_atom": -0.577, "energy_above_hull_meV_per_atom": 0, "cohesive_energy_eV_per_atom": 3.09, "band_gap_eV": 3.49, "gap_is_direct": false, "least_direct_gap_eV": 3.55, "density_g_per_cm3": 3.11, "volume_Å3_per_atom": 10.19, "magnetic_order": "none", "dimensions_of_bonding": 3, "is_polar": false, "nearest_neighbours_Å": {"Rh–H": 1.65, "Ca–H": 2.54, "Na–H": 2.54}, "neighbours": {"Na": "12 H at 2.54 Å [NaH₁₂ cuboctahedron]", "Ca": "12 H at 2.54 Å [CaH₁₂ cuboctahedron]", "Rh": "6 H at 1.65 Å [RhH₆ octahedron]", "H": "1 Rh at 1.65 Å, 2 Na at 2.54 Å and 2 Ca at 2.54 Å"}, "shortest_distances_of_other_pairs_Å": {"Na–Rh": 3.1, "Ca–Rh": 3.1, "Na–Ca": 3.58}, "lowest_mixture_of_other_formulas": [{"formula": "Ca3Rh2H12", "space_group": "P-3m1", "share_of_atoms": 0.63, "formation_energy_eV_per_atom": -0.587, "structure_is_by_analogy": true}, {"formula": "Na3RhH6", "space_group": "Pnma", "share_of_atoms": 0.37, "formation_energy_eV_per_atom": -0.415, "structure_is_from": "the Materials Project"}], "energy_above_that_mixture_meV_per_atom": -54}, "notes_on_the_results": {"notes": ["Through its 12 H, Na shares faces with 6 Ca and 4 Rh, and corners with 12 Na. Through its 12 H, Ca shares faces with 6 Na and 4 Rh, and corners with 12 Ca. Through its 6 H, Rh shares faces with 4 Na and 4 Ca.", "The relaxed crystal is itself among the listed phases, one built by analogy with a form of NaCaIrH₆.", "No moments survive from a start with parallel spins.", "The band gap is indirect, from L to X. The least direct gap lies at X."]}, "run_times": {"relaxation_and_ground_state": ["The learned potential PET-MAD, first guess at the structure, which DFT may not use (9 atoms): 15 s on 4 vCPUs (AMD EPYC).", "r²SCAN single point, 2 runs (9 atoms): 6 s (432 k-points) and 7 s (5×5×5 k-mesh, spin-polarised) on 4 vCPUs.", "r²SCAN relaxation (9 atoms, 5×5×5 k-mesh, 5 steps): 6 s on 4 vCPUs (AMD EPYC).", "r²SCAN single point with band energies, 2 runs (9 atoms, 5×5×5 k-mesh): 3 s (bands at 10 k-points) and 5 s (bands at 29 k-points) on 4 vCPUs (Intel Xeon).", "Together these used 2.8 vCPU-minutes."]}}